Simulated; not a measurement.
{"formula": "Y8AgGe3Te4", "space_group": "R-3m", "property": "relaxed structure and formation energy", "method": {"name": "r²SCAN+rVV10", "program": "dft"}, "notes": ["A learned potential took the relaxation's first steps, and DFT finished it. No distortion of lower symmetry was looked for, except any that an order of spins or orbitals brings, so the crystal may be unstable against one.", "The values with spin–orbit coupling rest on a further run, with no atom moved. All the others leave it out.", "The hull is built from a list of measured and predicted phases of these elements, in the same method. Most of those were relaxed by a learned potential and then loosely by DFT, which in a few left the potential's cell as it was.", "In our tests the cohesive energies of 22 transition metals missed by 0.4 eV per atom on average, and a compound carries its elements' errors in proportion.", "The states at the Fermi level are averaged over about 0.1 eV.", "A label such as Y1 counts that element's sites, in the structure's order.", "Our list of phases has no other structure of this formula, so none was compared."], "structure": {"cell": {"a": 8.457, "c": 21.229}, "sites": [["Y", "6c", 0, 0, 0.2606], ["Y", "18h", 0.1617, 0.8383, 0.5912], ["Ag", "3a", 0, 0, 0], ["Ge", "9e", 0.5, 0, 0], ["Te", "3b", 0, 0, 0.5], ["Te", "9d", 0.5, 0, 0.5]], "relaxed_in": "r²SCAN+rVV10", "before_relaxation": {"source": "a calculated one from the Alexandria database", "space_group": "R-3m", "cell": {"a": 8.516, "c": 21.299}, "sites": [["Y", "6c", 0, 0, 0.2605], ["Y", "18h", 0.1606, 0.8394, 0.5908], ["Ag", "3a", 0, 0, 0], ["Ge", "9e", 0.5, 0, 0], ["Te", "3b", 0, 0, 0.5], ["Te", "9d", 0.5, 0, 0.5]]}}, "values": {"formation_energy_eV_per_atom": -1.271, "energy_above_hull_meV_per_atom": 57, "cohesive_energy_eV_per_atom": 5.03, "band_gap_eV": 0.0, "states_at_fermi_level_per_eV_per_atom": 0.43, "unenhanced_sommerfeld_coefficient_mJ_per_K2_per_mol_of_atoms": 1.02, "density_g_per_cm3": 5.86, "volume_Å3_per_atom": 27.4, "magnetic_order": "none", "formation_energy_with_spin_orbit_eV_per_atom": -1.267, "band_gap_with_spin_orbit_eV": 0.0, "states_at_fermi_level_with_spin_orbit_per_eV_per_atom": 0.44, "dimensions_of_bonding": 3, "is_polar": false, "nearest_neighbours_Å": {"Y–Ge": 2.89, "Y–Ag": 2.98, "Y–Te": 3.06}, "neighbours": {"Y1": "3 Ge at 2.89 Å and 3 Te at 3.15 Å", "Y2": "2 Ge at 2.89 Å, 1 Ag at 2.98 Å and 3 Te (1 at 3.06 and 2 at 3.15 Å)", "Ag": "6 Y at 2.98 Å [octahedron, angles 86 to 94°]", "Ge": "6 Y at 2.89 Å [octahedron, angles 86 to 94°]", "Te1": "6 Y at 3.06 Å [TeY₆ octahedron, angles 84 to 96°]", "Te2": "6 Y at 3.15 Å [TeY₆ octahedron, angles 84 to 96°]"}, "shortest_distances_of_other_pairs_Å": {"Y–Y": 3.94}, "lowest_mixture_of_other_formulas": [{"formula": "Y3GeTe2", "space_group": "C2/m", "share_of_atoms": 0.656, "formation_energy_eV_per_atom": -1.526, "structure_is_by_analogy": true}, {"formula": "Y2GeTe", "space_group": "R-3m", "share_of_atoms": 0.125, "formation_energy_eV_per_atom": -1.43, "structure_is_from": "Alexandria"}, {"formula": "Y5Ge3", "space_group": "P6_3/mcm", "share_of_atoms": 0.125, "formation_energy_eV_per_atom": -0.948, "structure_is_from": "the Materials Project"}, {"formula": "YAg2", "space_group": "I4/mmm", "share_of_atoms": 0.094, "formation_energy_eV_per_atom": -0.311, "structure_is_from": "the Materials Project"}], "energy_above_that_mixture_meV_per_atom": 57}, "notes_on_the_results": {"notes": ["Through its 3 Te, each Y shares edges with 3 Y, and corners with 9 Y (Y–Te–Y 84 to 180°). That count leaves out Ag and Ge.", "The formation energy is relative to hcp Y (ferromagnetic in r²SCAN+rVV10, unlike the real metal; the moments lower that metal by about 40 meV per Y atom), fcc Ag, diamond Ge and trigonal Te.", "No lower state came from starting with parallel spins."], "on_the_method": {"known_error": "On compounds with a large volume per atom in our tests, it missed measured formation enthalpies by 0.06 eV per atom and volumes by 1.7% on average. Its competing phases and elements may have used any of our builds. Put on one zero, their energies agreed within 0.13 meV per atom in nine of ten, but about one magnetic run in fifty ended in another state."}}, "run_times": {"relaxation_and_ground_state": ["The learned potential PET-MAD, first guess at the structure, which DFT may not use (16 atoms): 11 s on 4 vCPUs (AMD EPYC).", "r²SCAN+rVV10 single point, 2 runs (16 atoms): 10 s (108 k-points, light settings) and 22 s (3×3×3 k-mesh, spin-polarised) on 4 vCPUs.", "r²SCAN+rVV10 single point, 3 runs (16 atoms): from 9 s (108 k-points, spin-polarised, light settings) to 21 s (8×8×8 k-mesh) on 16 vCPUs (Intel Xeon), summing to 41 s.", "r²SCAN+rVV10 relaxation (16 atoms, 108 k-points, 5 steps): 17 s on 16 vCPUs (Intel Xeon).", "r²SCAN+rVV10 single point with band energies (16 atoms, 5×5×5 k-mesh, bands at 65 k-points): 28 s on 16 vCPUs (Intel Xeon).", "r²SCAN+rVV10 single point with density of states (16 atoms, 50 k-points, 400-point k-mesh for the density of states): 25 s on 16 vCPUs (Intel Xeon).", "r²SCAN+rVV10+SOC single point with density of states (16 atoms, 50 k-points, 400-point k-mesh for the density of states): 43 s on 16 vCPUs (Intel Xeon).", "Together these used 44 vCPU-minutes."]}}